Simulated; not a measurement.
{"series": "On the fivefold site of the (01-12) face of a trifluoride of corner-sharing octahedra, AlCl(CH₃)₂ hands one Cl to a metal atom, and leaves with one of the surface's halogen atoms", "what_changes": "the compound", "about": "These values are gathered from the members' own records, and the series may have further members that aren't given here. A pair of members is compared in the methods that have both. The methods disagree on it if two put it in opposite orders, each by more than any stated margin, and it's otherwise too close to tell if one is within that margin. Signs are counted likewise. A percentage is null where the mean size is within the margin. Agreement between methods doesn't show that they're right.", "quantities": [{"quantity": "the largest rise on the whole way from the reactants to the products, any desorption included, in eV", "methods_and_checks": ["A model of a step in thermal atomic layer etching. Materials and reagents are varied systematically, so this pair needn't be a known or workable etch. A star marks what is bound to the surface. Each gas is the one written molecule, though some would condense or form dimers, as those of Al and Ga do strongly. Plane-wave PAW DFT on slabs in the DFT code, with no zero-point terms. A learned potential proposed the structures, r²SCAN+rVV10 converged them, and any other method is a single point on those. This sort missed our check against the temperatures at which chlorosilanes begin to exchange Cl for F on fluoride powders, which tests only an order. Over 14 cases, the path's highest point over the free reagent in r²SCAN+rVV10 put 16 of 22 like pairs (73%) in the measured order, where the mark was 75% and chance gives 50%. No other reagent or sort of surface was tested. Si(CH₃)₄, which doesn't react, lay above SiCl₄ on 5 of the 5 fluorides that have both values, where the mark was 5 of 6. No single step's measured barrier was found. RPBE has no dispersion term, so can put a state that dispersion binds, as it does a large adsorbed molecule, far too high. The methods' agreement is therefore also counted without it. A search with twice the effort and another seed led DFT to a highest saddle or a product over 0.1 eV lower in 8 of 28 repeated cases (by up to 1.19 eV), and to another sort of outcome in 3. On bare oxides alone, it found a lower one in 4 of 7. "], "members": [{"member": "AlF₃", "note": "F* + AlCl(CH₃)₂ → Cl* + AlF(CH₃)₂. Al goes to a terminal F that isn't bonded to that Al atom. Once the gas had left, the ligand moved to another atom. In r²SCAN+rVV10 it is the leaving molecule's desorption (with any later settling of the surface), after the exchange, from the most strongly bound state that a separate search found, into which no path was calculated. Along the path alone it's 2.36 eV. No saddle was found on its path. Its own record lists a doubt.", "r²SCAN+rVV10": 2.94, "HSE06-D3(BJ)": 2.78, "rev-vdW-DF2": 2.55, "RPBE": 1.67, "ωB97M-V": 2.85}, {"member": "GaF₃", "note": "F* + AlCl(CH₃)₂ → Cl* + AlF(CH₃)₂. Al goes to a terminal F that isn't bonded to that Ga atom. Once the gas had left, the ligand moved to another atom. In r²SCAN+rVV10 it is the leaving molecule's desorption (with any later settling of the surface), after the exchange, from the most strongly bound state that a separate search found, into which no path was calculated. Along the path alone it's 1.90 eV. No saddle was found on its path.", "r²SCAN+rVV10": 2.67, "HSE06-D3(BJ)": 2.48, "rev-vdW-DF2": 2.23, "RPBE": 1.36, "ωB97M-V": 2.57}], "agreement": {"margin": 0.03, "all methods but RPBE": {"on_each_member's_sign": {"agree": 2, "disagree": 0}, "on_each_pair's_order": {"agree": 1, "disagree": 0}}, "all methods": {"on_each_member's_sign": {"agree": 2, "disagree": 0}, "on_each_pair's_order": {"agree": 1, "disagree": 0}}, "HSE06-D3(BJ) against r²SCAN+rVV10": {"on_each_member's_sign": {"agree": 2, "disagree": 0}, "on_each_pair's_order": {"agree": 1, "disagree": 0}, "mean_difference": -0.175, "mean_absolute_difference_as_percent_of_the_mean_size": 6.2, "mean_absolute_difference_in_changes_between_members_as_percent_of_their_mean_size": 11.1}, "rev-vdW-DF2 against r²SCAN+rVV10": {"on_each_member's_sign": {"agree": 2, "disagree": 0}, "on_each_pair's_order": {"agree": 1, "disagree": 0}, "mean_difference": -0.415, "mean_absolute_difference_as_percent_of_the_mean_size": 14.8, "mean_absolute_difference_in_changes_between_members_as_percent_of_their_mean_size": 18.5}, "ωB97M-V against r²SCAN+rVV10": {"on_each_member's_sign": {"agree": 2, "disagree": 0}, "on_each_pair's_order": {"agree": 1, "disagree": 0}, "mean_difference": -0.095, "mean_absolute_difference_as_percent_of_the_mean_size": 3.4, "mean_absolute_difference_in_changes_between_members_as_percent_of_their_mean_size": 3.7}, "RPBE against r²SCAN+rVV10": {"on_each_member's_sign": {"agree": 2, "disagree": 0}, "on_each_pair's_order": {"agree": 1, "disagree": 0}, "mean_difference": -1.29, "mean_absolute_difference_as_percent_of_the_mean_size": 46.0, "mean_absolute_difference_in_changes_between_members_as_percent_of_their_mean_size": 14.8}}}, {"quantity": "the reaction energy, in eV", "methods_and_checks": ["A model of a step in thermal atomic layer etching. Materials and reagents are varied systematically, so this pair needn't be a known or workable etch. A star marks what is bound to the surface. Each gas is the one written molecule, though some would condense or form dimers, as those of Al and Ga do strongly. Plane-wave PAW DFT on slabs in the DFT code, with no zero-point terms. A learned potential proposed the structures, r²SCAN+rVV10 converged them, and any other method is a single point on those. This sort missed our check against the temperatures at which chlorosilanes begin to exchange Cl for F on fluoride powders, which tests only an order. Over 14 cases, the path's highest point over the free reagent in r²SCAN+rVV10 put 16 of 22 like pairs (73%) in the measured order, where the mark was 75% and chance gives 50%. No other reagent or sort of surface was tested. Si(CH₃)₄, which doesn't react, lay above SiCl₄ on 5 of the 5 fluorides that have both values, where the mark was 5 of 6. No single step's measured barrier was found. RPBE has no dispersion term, so can put a state that dispersion binds, as it does a large adsorbed molecule, far too high. The methods' agreement is therefore also counted without it. A search with twice the effort and another seed led DFT to a highest saddle or a product over 0.1 eV lower in 8 of 28 repeated cases (by up to 1.19 eV), and to another sort of outcome in 3. On bare oxides alone, it found a lower one in 4 of 7. "], "members": [{"member": "AlF₃", "note": "F* + AlCl(CH₃)₂ → Cl* + AlF(CH₃)₂. Once the gas had left, the ligand moved to another atom. A first search with the ligand held on the reacting atom put it 0.6 eV higher in r²SCAN+rVV10. Its own record lists a doubt.", "r²SCAN+rVV10": 0.14, "HSE06-D3(BJ)": 0.1, "rev-vdW-DF2": 0.11, "RPBE": 0.21, "ωB97M-V": 0.1}, {"member": "GaF₃", "note": "F* + AlCl(CH₃)₂ → Cl* + AlF(CH₃)₂. Once the gas had left, the ligand moved to another atom. A first search with the ligand held on the reacting atom put it 0.2 eV higher in r²SCAN+rVV10.", "r²SCAN+rVV10": -0.43, "HSE06-D3(BJ)": -0.46, "rev-vdW-DF2": -0.48, "RPBE": -0.33, "ωB97M-V": -0.48}], "agreement": {"margin": 0.03, "all methods but RPBE": {"on_each_member's_sign": {"agree": 2, "disagree": 0}, "on_each_pair's_order": {"agree": 1, "disagree": 0}}, "all methods": {"on_each_member's_sign": {"agree": 2, "disagree": 0}, "on_each_pair's_order": {"agree": 1, "disagree": 0}}, "HSE06-D3(BJ) against r²SCAN+rVV10": {"on_each_member's_sign": {"agree": 2, "disagree": 0}, "on_each_pair's_order": {"agree": 1, "disagree": 0}, "mean_difference": -0.035, "mean_absolute_difference_as_percent_of_the_mean_size": 12.3, "mean_absolute_difference_in_changes_between_members_as_percent_of_their_mean_size": 1.8}, "rev-vdW-DF2 against r²SCAN+rVV10": {"on_each_member's_sign": {"agree": 2, "disagree": 0}, "on_each_pair's_order": {"agree": 1, "disagree": 0}, "mean_difference": -0.04, "mean_absolute_difference_as_percent_of_the_mean_size": 14.0, "mean_absolute_difference_in_changes_between_members_as_percent_of_their_mean_size": 3.5}, "ωB97M-V against r²SCAN+rVV10": {"on_each_member's_sign": {"agree": 2, "disagree": 0}, "on_each_pair's_order": {"agree": 1, "disagree": 0}, "mean_difference": -0.045, "mean_absolute_difference_as_percent_of_the_mean_size": 15.8, "mean_absolute_difference_in_changes_between_members_as_percent_of_their_mean_size": 1.8}, "RPBE against r²SCAN+rVV10": {"on_each_member's_sign": {"agree": 2, "disagree": 0}, "on_each_pair's_order": {"agree": 1, "disagree": 0}, "mean_difference": 0.085, "mean_absolute_difference_as_percent_of_the_mean_size": 29.8, "mean_absolute_difference_in_changes_between_members_as_percent_of_their_mean_size": 5.3}}}]}